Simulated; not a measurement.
{"formula": "LaV2Al20", "space_group": "Fd-3m", "property": "orbital make-up of the electronic states", "method": {"name": "r²SCAN, with Löwdin's projections of the states", "program": "our DFT code", "known_error": "In our tests on 61 crystals, our DFT code and VASP agreed within 0.05 eV on a centre and 1 point on a share nine times in ten, but another choice of orbitals often changes a share by 10 to 60% of itself, and typically moves a centre by 0.1 eV, or by 0.3 for an early metal's d and 0.7 for a metal's p."}, "notes": ["Our DFT code projects the states on free atoms' orbitals, made orthogonal by Löwdin's method, and our own script averages over energy, so counts and shares are approximate.", "A shell's centre is the mean energy of the middle 80% of its filled states, over all its element's atoms, and its marks are the means around their 10% and 90% points. Its count includes its share of the bonds, so a formally empty shell has one too.", "Energies are from the Fermi level, and states are counted down to −12 eV, or −17 for La 5d, V 3d and Al 3p. A shell may have gaps between its marks, so its centre is a mean and needn't be a level. Weight in a distant band can pull a mark far out, and the centre too.", "Densities of states are of both spins, and are converged to about 5%, except beside narrow peaks and in dips. Those at the Fermi level are averaged over about 0.1 eV, so beside a steep edge they take in its tail.", "The rest of the states lies in shells that aren't named, such as most elements' outer s, or in no orbital, as between the atoms. Most metals' empty p shells aren't projected on, so their neighbours' counts and shares take in part of that weight.", "The d shell of La is wide enough to take in part of the neighbours' states, so its weight in the filled states and at the Fermi level can be too high.", "The f shell of La is empty in the free atom, so its count is mixed in from other states, and its weight in the filled states and at the Fermi level depends much on the projection."], "values": {"filled_shells": {"La 5d": {"electrons_per_atom": 2.7, "centre_eV": -3.18, "lower_mark_eV": -6.3, "upper_mark_eV": -0.9}, "La 4f": {"electrons_per_atom": 0.3, "centre_eV": -0.99, "lower_mark_eV": -3.4, "upper_mark_eV": -0.1}, "V 3d": {"electrons_per_atom": 4.3, "centre_eV": -2.13, "lower_mark_eV": -4.5, "upper_mark_eV": -0.6}, "Al 3p": {"electrons_per_atom": 2.1, "centre_eV": -4.29, "lower_mark_eV": -8.8, "upper_mark_eV": -1.1}}, "states_at_the_fermi_level_per_eV_per_atom": 0.35, "mean_states_per_eV_per_atom_in_ranges_from_the_fermi_level": {"−1.5 to 0 eV": 0.32, "−0.3 to 0 eV": 0.33, "0 to 0.3 eV": 0.41, "0 to 1.5 eV": 0.5}, "shares_at_the_fermi_level_percent": {"Al 3p": 47, "V 3d": 18, "La 5d": 5, "La 4f": 3, "the rest": 27}, "states_at_the_fermi_level_per_eV_per_atom_of_its_element": {"La 5d": 0.44, "La 4f": 0.22, "V 3d": 0.73, "Al 3p": 0.19}}, "structure": {"origin_choice": 2, "cell": {"a": 14.488}, "sites": [["La", "8a", 0.125, 0.125, 0.125], ["V", "16d", 0.5, 0.5, 0.5], ["Al", "16c", 0, 0, 0], ["Al", "48f", 0.4874, 0.125, 0.125], ["Al", "96g", 0.0584, 0.0584, 0.3268]], "relaxed_in": "r²SCAN", "starting_structure": "a measured one from the Crystallography Open Database"}, "ground_state": {"method": "r²SCAN", "program": "our DFT code", "energy_above_hull_meV_per_atom": 0, "magnetic_order": "none"}, "notes_on_the_results": {"notes": ["Within 1.5 eV of the Fermi level the density of states, per eV and atom and averaged over about 0.1 eV, is highest (0.63) at +1.35 eV. Within 1.5 eV of the Fermi level it is lowest (0.24) at −0.65 eV."]}, "run_times": {"this_property": ["Our DFT code, r²SCAN single point with density of states (46 atoms, 5×5×5 k-mesh, 8×8×8 k-mesh for the density of states): 42 s on 16 vCPUs (AMD EPYC)."]}}